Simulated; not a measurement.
{"formula": "KNa2AsO4", "space_group": "Pmn2_1", "property": "band gap", "method": {"name": "HSE06, without phonons or spin–orbit coupling, but for the values that name the coupling", "program": "dft", "known_error": "In our tests on crystals other than halides to which it gave 4 to 6 eV, HSE06 missed 14 measured band gaps by 0.4 eV on average, nearly always too narrow, and 28 edges of absorption by as much, either way."}, "notes": ["Coordinates of k are in the reciprocal axes of the conventional cell."], "values": {"band_gap_eV": 5.45, "gap_type": "indirect", "valence_top_at": "zone-boundary point k = (0, 0.5, 0)", "conduction_bottom_at": "Γ", "least_direct_gap_eV": 5.52, "least_direct_gap_at": "Γ", "band_gap_with_spin_orbit_eV": 5.45}, "structure": {"cell": {"a": 8.109, "b": 5.521, "c": 5.508}, "sites": [["K", "2a", 0, 0.2409, 0], ["Na", "4b", 0.2486, 0.2956, 0.4892], ["As", "2a", 0, 0.8018, 0.4702], ["O", "2a", 0, 0.1062, 0.5166], ["O", "2a", 0, 0.749, 0.1661], ["O", "4b", 0.174, 0.6827, 0.5918]], "relaxed_in": "r²SCAN", "starting_structure": "a calculated one from the Alexandria database"}, "ground_state": {"method": "r²SCAN", "program": "dft", "energy_above_hull_meV_per_atom": 9, "band_gap_eV": 4.31, "magnetic_order": "none"}, "notes_on_the_results": {"notes": ["Spin–orbit coupling doesn't change the gap in r²SCAN on this structure, and so is taken not to change HSE06's.", "The remaining notes are on the crystal's structure and ground state.", "The crystal lies 9 meV per atom above another structure of this formula, one from OQMD in space group I-42m."]}, "run_times": {"this_property": ["HSE06 single point with band energies (16 atoms, 24 k-points, bands at 5 k-points): 15 s on 16 vCPUs (Intel Xeon).", "r²SCAN+SOC single point with band energies (16 atoms, 36 k-points, with a search for the band edges over many further k-points): 55 s on 16 vCPUs (Intel Xeon).", "Together these used 19 vCPU-minutes.", "Of these, the runs added for a study of the band edges with spin–orbit coupling (methods run: r²SCAN+SOC) used 15 vCPU-minutes.", "A calculation may also rest on runs that weren't added for it."]}}